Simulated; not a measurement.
{"property": "adsorption energy", "adsorbate": "SiH4", "adsorbate_name": "silane", "adsorbate_formula": "H4Si", "surface": "bare θ-TaN(0001), ending in Ta", "series": ["Adsorption of the hydrides of Si, P, S and Cl on bare θ-TaN(0001), ending in Ta, changing the element", "Adsorption of the chlorosilanes on bare θ-TaN(0001), ending in Ta, changing the number of Cl", "Adsorption of the dimethylaminosilanes on bare θ-TaN(0001), ending in Ta, changing the number of amino groups", "Adsorption of the compounds SiX4 on bare θ-TaN(0001), ending in Ta, changing the ligands", "Adsorption of SiH4 on the bare close-packed faces of TiN, TaN and WC, changing the compound"], "definition": "The energy of the slab with one adsorbate, less those of the relaxed clean slab and the free adsorbate, so that a negative one means binding. It has no zero-point, thermal or spin–orbit term.", "method": "Plane-wave PAW DFT, with a dipole correction and Gaussian smearing of 0.2 eV, extrapolated to none. r²SCAN+rVV10 relaxed the slabs at a cutoff of 570 eV with a shifted 2×2 mesh, and their energies are single points with a shifted 3×3 mesh. rev-vdW-DF2, vdW-DF2 and RPBE each relaxed the lowest structure and its references again, with no search of its own (so a looser form may be lower in it) and with the slab scaled to its own lattice, at 510 eV (570 for vdW-DF2). The free adsorbate is in a box, at Γ with 0.01 eV of smearing. The DFT code's cutoffs are the middle of a smooth edge, and its single points have its search for lower electronic states. The slab's runs have no spin.", "slab": "The slab was cut from the bulk crystal, with 7 atomic layers, and Ta outermost on both sides. The lowest 3 are held at the bulk's places. Its cell has 48 Ta and 36 N, and one adsorbate on one side, which is 1.12 per nm².", "search": "The learned potential PET-MAD with D3 and another learned potential proposed poses from 208 starts and 48 further moves. DFT took a few steps in 7 trials, and went on to relax 4. The search was for the whole molecule, and didn't look for its reactions, whose products may lie much lower. Starts were put in contact, so a barrier may lie between the gas and a structure here.", "known_errors": "Against 5 measured energies of small molecules on RuO₂, IrO₂ and TiN, r²SCAN+rVV10 failed our check. It missed them by 0.47 eV on average (41% of their mean), mostly binding too strongly. The other methods' errors in the energies were 31% in rev-vdW-DF2, 17% in vdW-DF2 and 36% in RPBE. None of those adsorbates had Si. Against the RPA on its own structures, on Cu, Ru, Mo and TiN, r²SCAN+rVV10 bound molecules more strongly by 0.42 eV on average (44%, in 38 cases), and atoms and radicals by 0.45 eV (12%, in 17). rev-vdW-DF2 did so by 21% and 13%. In 70 random cases, two searches that were at least as thorough as this one differed by over 0.05 eV in five (by up to 1.2 eV, or about 50%), and in a sixth only one of them found a minimum with the molecule whole. So a lower structure is missed in a few per cent or more. In 25 cases, 1.3 to 2 times the area moved the energy by 0.02 eV on average (1%), and 0.19 at most. On ten metallic faces two more held layers moved CO's and O's energies by 0.06 eV on average (2%), and by 0.13 at most.", "notes": ["θ-TaN has the structure of WC, and isn't the usual hexagonal phase, ε. Barrier films are mostly cubic or amorphous.", "The energies here count from a higher, metastable form."], "adsorption_energy_eV": {"r²SCAN+rVV10": -3.3, "rev-vdW-DF2": -2.88, "vdW-DF2": -1.86, "RPBE": -2.35}, "agreement": "The 4 functionals agree on the sign. They span 1.44 eV, or 44% of r²SCAN+rVV10's value.", "lower_product_from_another_start": {"about": "So in r²SCAN+rVV10 the whole adsorbate is at best metastable. The barrier to this wasn't calculated and may be high, and other products may lie lower.", "binding": "It is split into SiH3 (bonded to the surface's Ta) and H (bonded to the surface's Ta). Within the adsorbate 1 Si–H bond opened.", "energy_from_the_same_zero_eV": {"r²SCAN+rVV10": -4.36, "rev-vdW-DF2": -3.85, "vdW-DF2": -2.79, "RPBE": -3.29}}, "log10_of_the_desorption_rate_per_s": {"about": "Only an estimate, which takes the binding energy for the barrier. Its prefactor of 1e15 per second is assumed, and could be off by two or three powers of ten. Each 0.1 eV of error in the energy is about another, and r²SCAN+rVV10 mostly binds too strongly, so the true rate is probably higher, and may lie outside the range. A reaction may come first.", "150 °C": {"r²SCAN+rVV10": -24, "range_over_the_functionals": [-24, -7]}, "300 °C": {"r²SCAN+rVV10": -14, "range_over_the_functionals": [-14, -1]}}, "in_r²SCAN+rVV10": {"geometry": {"about": "A bond here is a distance within 0.4 Å of the sum of two covalent radii, or 0.3 Å with H.", "binding": "Its Si is bonded to 3 Ta of the surface; 3 of its H are each bonded to 1 Ta of the surface.", "bonds_to_the_surface": {"adsorbate Si (which had bonds to 4 H) to surface Ta (which had 3 N among its neighbours)": {"ang": [2.56, 2.6, 2.6], "bond_index_ICOBI": [0.48, 0.41, 0.4]}, "adsorbate H (which had bonds to 1 Si) to surface Ta (which had 3 N among its neighbours)": {"ang": [1.87, 1.89, 1.89], "bond_index_ICOBI": [0.36, 0.35, 0.35]}}, "height_of_its_lowest_Si_over_the_outermost_Ta_ang": 1.93, "its_most_changed_bonds_free_and_adsorbed_ang": {"Si–H": [[1.481, 1.721], [1.481, 1.702], [1.481, 1.701], [1.481, 1.48]]}, "largest_move_in_the_slab_but_for_H_ang": {"Ta": 0.05}, "shortest_distance_to_its_periodic_images_ang": 7.49}, "parts_of_the_energy_eV": {"straining_the_slab": 0.1, "straining_the_adsorbate": 1.89, "joining_the_two_in_those_shapes": -5.29}, "rVV10's_term_within_the_whole_eV": -0.28, "bader_charges_e": {"net_on_the_adsorbate's_atoms": -1.04, "at_its_closest_bonds_before_and_after": {"adsorbate Si (which had bonds to 4 H)": [2.77, 1.49], "adsorbate H (which had bonds to 1 Si)": [-0.69, -0.61], "surface Ta (which had 3 N among its neighbours)": [0.79, 1.06]}}, "dipole_of_the_free_adsorbate_debye": 0.0, "work_function_clean_and_covered_eV": [5.23, 4.92], "d_band_centre_of_the_clean_site_from_the_fermi_level_eV": {"Ta": 1.42}, "vibrations": {"about": "Harmonic and unscaled. The slab is fixed but for atoms bonded to the adsorbate (unless 6.5 or more times as heavy as their partner), so some modes are partly the slab's. The zero-point change is with all of it fixed. The adsorbed list has only modes with over 12% of their kinetic energy on the adsorbate. Modes against the surface are rough, and those under 100 cm⁻¹ aren't listed.", "free_per_cm": [2243, 2243, 2242, 2233, 977, 977, 908, 907, 907], "adsorbed_per_cm": [2224, 1578, 1544, 1534, 1165, 1124, 1058, 670, 658, 464, 396, 327, 314, 205, 129, 124, 116], "change_of_zero_point_energy_on_adsorption_eV": -0.02}, "structure": {"about": "In Å, from the slab's nearest atom, with z along the outward normal.", "cell_ang": [[10.15, 0.0, 0.0], [-5.075, 8.79, 0.0], [0.0, 0.0, 26.0]], "adsorbate": ["Si -0.84 -1.46 1.92", "H -2.52 -1.71 1.87", "H -0.83 -1.44 3.40", "H 0.03 0.03 1.87", "H -0.21 -3.04 1.87"], "nearest_atoms_of_the_slab": ["Ta 0.00 0.00 0.00", "Ta -2.59 -1.48 0.00", "Ta 0.02 -2.99 0.00", "Ta -2.57 -4.45 0.00", "Ta -5.09 -2.95 -0.01", "Ta -0.01 -5.89 -0.01", "Ta 2.53 1.45 -0.02", "Ta -0.01 2.92 -0.02", "Ta 2.57 -1.49 -0.01", "Ta -2.58 1.48 -0.01", "Ta 2.53 -4.42 -0.02", "Ta -5.10 -0.02 -0.02", "N -1.70 -2.95 -1.47", "N 0.84 1.45 -1.49", "N 0.83 -1.49 -1.47", "N -1.70 -0.02 -1.47", "N -4.26 -1.49 -1.49", "N 0.84 -4.43 -1.49"]}}, "as_the_other_functionals_relaxed_it": {"rev-vdW-DF2": {"lattice_longer_by_percent": 0.3, "bond_from_its_Si_to_Ta_ang": 2.57}, "vdW-DF2": {"lattice_longer_by_percent": 2.7, "bond_from_its_Si_to_Ta_ang": 2.62}, "RPBE": {"lattice_longer_by_percent": 1.2, "bond_from_its_Si_to_Ta_ang": 2.58}}, "orbital_levels_from_the_vacuum_eV": {"about": "An empty level within 1.2 eV of the vacuum is left out.", "r²SCAN+rVV10": {"free_adsorbate": {"highest_filled": -8.83}}}, "runs_below": "They are those on the slab with its adsorbate, and any that ran out of memory. The references' had like inputs, and are left out with their warnings. The first steps were stopped after six on purpose, which the DFT code can call a failure.", "run_times": ["relaxations with a learned potential, and not DFT (89 atoms): 31 s on one shared H100.", "search for poses with the learned potential PET-MAD-S 1.6.0 and D3 (89 atoms): 566 s on 16 vCPUs (AMD EPYC).", "r²SCAN+rVV10 first steps from several poses in the DFT code, 2 runs (89 atoms): 908 to 1,070 s each on 8 vCPUs (AMD EPYC).", "r²SCAN+rVV10 relaxation (89 atoms): 318 s on 8 vCPUs (AMD EPYC).", "r²SCAN+rVV10 forces at displaced structures, for vibrations, in the DFT code (89 atoms): 3,180 s on 8 vCPUs (AMD EPYC).", "run in the DFT code that needed more memory, 2 runs: 405 to 790 s each on 8 vCPUs (AMD EPYC).", "r²SCAN+rVV10 single point (89 atoms): 723 s on 16 vCPUs (AMD EPYC).", "r²SCAN+rVV10 single point (89 atoms): 368 s on 8 vCPUs (AMD EPYC).", "rev-vdW-DF2 relaxation, 2 runs (89 atoms): 163 to 191 s each on 8 vCPUs (AMD EPYC).", "rev-vdW-DF2 single point, 2 runs (89 atoms): 128 s each on 8 vCPUs (AMD EPYC).", "vdW-DF2 relaxation, 2 runs (89 atoms): 215 to 471 s each on 8 vCPUs (AMD EPYC, Intel Xeon).", "vdW-DF2 single point, 2 runs (89 atoms): 151 to 309 s each on 8 vCPUs (AMD EPYC).", "RPBE relaxation, 2 runs (89 atoms): 270 to 293 s each on 8 vCPUs (Intel Xeon).", "RPBE single point, 2 runs (89 atoms): 120 to 313 s each on 8 vCPUs (AMD EPYC, Intel Xeon)."]}